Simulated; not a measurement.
{"formula": "SrAg2Al", "space_group": "P6_3/mmc", "property": "relaxed structure and formation energy", "method": {"name": "r²SCAN", "program": "dft", "known_error": "On alloys and other crystals with few anions or none in our tests, it missed measured formation enthalpies by 0.05 eV per atom and volumes by 1.5% on average. Its competing phases and elements may have used any of our builds. Put on one zero, their energies agreed within 0.13 meV per atom in nine of ten, but about one magnetic run in fifty ended in another state."}, "notes": ["A learned potential took the relaxation's first steps, and DFT finished it. No distortion of lower symmetry was looked for, except any that an order of spins or orbitals brings, so the crystal may be unstable against one.", "The hull is built from a list of measured and predicted phases of these elements, in the same method. Most of those were relaxed by a learned potential and then loosely by DFT, which in a few left the potential's cell as it was.", "In our tests the cohesive energies of 22 transition metals missed by 0.4 eV per atom on average, and a compound carries its elements' errors in proportion.", "The states at the Fermi level are averaged over about 0.1 eV.", "The formation energy is relative to fcc Sr (ferromagnetic in r²SCAN, unlike the real metal; the moments lower that metal by about 8 meV per Sr atom), fcc Ag and fcc Al."], "values": {"formation_energy_eV_per_atom": -0.259, "energy_above_hull_meV_per_atom": 35, "cohesive_energy_eV_per_atom": 3.04, "band_gap_eV": 0.0, "states_at_fermi_level_per_eV_per_atom": 0.46, "unenhanced_sommerfeld_coefficient_mJ_per_K2_per_mol_of_atoms": 1.09, "density_g_per_cm3": 5.57, "volume_Å3_per_atom": 24.62, "magnetic_order": "none", "dimensions_of_bonding": 3, "is_polar": false, "nearest_neighbours_Å": {"Ag–Al": 2.69, "Sr–Ag": 3.23}, "neighbours": {"Sr": "8 Ag (2 at 3.23 and 6 at 3.44 Å) and 6 Al at 3.79 Å", "Ag": "3 Al at 2.69 Å, 3 Ag at 2.84 Å and 4 Sr (1 at 3.23 and 3 at 3.44 Å)", "Al": "6 Ag at 2.69 Å and 6 Sr at 3.79 Å [distorted icosahedron]"}, "lowest_mixture_of_other_formulas": [{"formula": "SrAg2", "space_group": "Imma", "share_of_atoms": 0.5, "formation_energy_eV_per_atom": -0.287, "structure_is_from": "the Materials Project"}, {"formula": "SrAg2Al3", "space_group": "P6/mmm", "share_of_atoms": 0.5, "formation_energy_eV_per_atom": -0.302, "structure_is_from": "Alexandria"}], "energy_above_that_mixture_meV_per_atom": 35}, "structure": {"cell": {"a": 4.579, "c": 10.847}, "sites": [["Sr", "2c", "1/3", "2/3", 0.25], ["Ag", "4f", "1/3", "2/3", 0.5475], ["Al", "2a", 0, 0, 0]], "relaxed_in": "r²SCAN", "before_relaxation": {"source": "a guess, made by putting other elements into a known structure and scaling its cell", "space_group": "P6_3/mmc", "cell": {"a": 4.625, "c": 10.853}, "sites": [["Sr", "2c", "1/3", "2/3", 0.25], ["Ag", "4f", "1/3", "2/3", 0.5418], ["Al", "2a", 0, 0, 0]]}}, "notes_on_the_results": {"notes": ["Another structure of this formula, one from Alexandria in space group Pnma, lies 4 meV per atom below the crystal, which counts as a tie, and its volume is about 7% smaller.", "No lower state came from starting with parallel spins."]}, "run_times": {"relaxation_and_ground_state": ["The learned potential PET-MAD, first guess at the structure, which DFT may not use (8 atoms): 12 s on 4 vCPUs (Intel Xeon).", "r²SCAN single point, 5 runs (8 atoms): from 8 s (256 k-points, light settings) to 17 s (256 k-points, spin-polarised, light settings) on 4 vCPUs (Intel Xeon), summing to 67 s.", "r²SCAN relaxation (8 atoms, 256 k-points, 4 steps): 25 s on 4 vCPUs (Intel Xeon).", "r²SCAN relaxation (8 atoms, 605 k-points, 5 steps): 13 s on 16 vCPUs (Intel Xeon).", "r²SCAN single point with band energies (8 atoms, 324 k-points, bands at 104 k-points): 25 s on 4 vCPUs (Intel Xeon).", "Together these used 12 vCPU-minutes."]}}